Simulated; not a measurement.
{"formula": "Ca3Cu4Ge4", "space_group": "Immm", "property": "plasma frequency and Fermi velocity", "method": {"name": "r²SCAN", "program": "The DFT code and BoltzTraP2 26.3.1", "known_error": "In our tests on 28 metals, its plasma frequencies missed the measured ones by 13% in the median and were mostly too high, most of all in the magnets Fe and FeSn, at 1.7 and 2.6 times the measured."}, "notes": ["BoltzTraP2 interpolated the bands from 1178 irreducible k-points. The sums over the Fermi surface are at 300 K, without spin–orbit coupling. The plasma frequency is Drude's, unscreened. All electrons are taken to have one mean free path λ, which isn't calculated. Correlations that make electrons heavier are left out."], "caution": "The crystal's structure or ground state is in some doubt; see the notes after the results.", "values": {"plasma_frequency_eV": 3.8, "rms_fermi_velocity_1e5_m_per_s": 4.73, "resistivity_times_mean_free_path_1e-16_ohm_m2": 17.4, "lowest_plasma_frequency_eV": 3.42, "highest_plasma_frequency_eV": 4.3, "resistivity_times_mean_free_path_along_best_axis_1e-16_ohm_m2": 13.9, "resistivity_times_mean_free_path_along_worst_axis_1e-16_ohm_m2": 20.1}, "structure": {"cell": {"a": 4.254, "b": 6.733, "c": 13.849}, "sites": [["Ca", "2a", 0, 0, 0], ["Ca", "4j", 0.5, 0, 0.3717], ["Cu", "8l", 0, 0.3136, 0.3296], ["Ge", "4h", 0, 0.1852, 0.5], ["Ge", "4i", 0, 0, 0.2207]], "relaxed_in": "r²SCAN", "starting_structure": "a calculated one from the Alexandria database"}, "ground_state": {"method": "r²SCAN", "program": "dft", "energy_above_hull_meV_per_atom": 40, "magnetic_order": "none"}, "notes_on_the_results": {"notes": ["The plasma frequency is 4.30 eV along a, 3.61 along c and 3.42 along b, with a root mean square of 3.80. On their own k-mesh, these sums have 0.44 states per eV and atom at the Fermi level.", "The resistivity times λ is 13.9 × 10⁻¹⁶ Ω m² along a, 19.8 along b and 20.1 along c, with a harmonic mean of 17.4.", "The remaining notes are on the crystal's structure and ground state.", "Another structure of this formula, one from Alexandria in space group Immm too but with its atoms arranged differently, lies 33 meV per atom below the crystal."]}, "run_times": {"this_property": ["r²SCAN single point with band energies, 7 runs (11 atoms, 243 k-points): from 14 s (bands at 77 k-points) to 29 s (bands at 320 k-points) on 16 vCPUs, summing to 2.7 min.", "BoltzTraP2, band interpolation and Boltzmann transport, 4 runs (11 atoms, 6 bands): from 6 s (77 irreducible k-points) to 14 s (1,178 irreducible k-points) on 4 vCPUs (AMD EPYC), summing to 39 s.", "Together these used 46 vCPU-minutes."]}}